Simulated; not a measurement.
{"formula": "SrSnSeS", "space_group": "Pmm2", "property": "electronic permittivity and Born charges", "method": {"name": "HSE06 perturbation theory, with the ions held, on the structure from r²SCAN+rVV10", "program": "dft", "known_error": "In our tests of HSE06 on 19 crystals without moments, the electronic permittivity was typically 2% from the measured one, and at worst 35% too low."}, "notes": ["The indices and the reflectance, at normal incidence, hold well below the gap and above the vibrations, and the polarisability is by Clausius and Mossotti's relation. A single permittivity is a mean over directions, and the single index and the reflectance follow from the mean electronic permittivity. The principal indices are listed lowest first, and the birefringence is their spread.", "Tensors have x along a and y in the plane of a and b, and a Born tensor is that of the atom at its site's listed position, with a row for each direction of the field.", "The values leave out spin–orbit coupling.", "The remaining notes are on the crystal's structure and ground state.", "With spin–orbit coupling a gap in r²SCAN+rVV10 is usually too narrow, so it needn't be nearer the real one than the gap without."], "caution": "Some of these results are doubtful; see the notes after them.", "values": {"electronic_permittivity": 10.7, "refractive_index": 3.27, "principal_refractive_indices": [2.855, 3.051, 3.822], "birefringence": 0.967, "reflectance_below_the_gap": 0.283, "electronic_polarisability_Å3_per_formula_unit": 20.4, "electronic_permittivity_tensor": [[9.31, 0, 0], [0, 14.6, 0], [0, 0, 8.15]], "born_charges_e": [{"site": "Sr", "mean": 2.17, "tensor": [[2.21, 0, 0], [0, 1.85, 0], [0, 0, 2.46]]}, {"site": "Sn", "mean": 4.16, "tensor": [[4.11, 0, 0], [0, 6.15, 0], [0, 0, 2.22]]}, {"site": "Se", "mean": -3.34, "tensor": [[-1.89, 0, 0], [0, -6.19, 0], [0, 0, -1.93]]}, {"site": "S", "mean": -2.99, "tensor": [[-4.42, 0, 0], [0, -1.81, 0], [0, 0, -2.74]]}]}, "structure": {"cell": {"a": 4.229, "b": 5.996, "c": 4.424}, "sites": [["Sr", "1a", 0, 0, 0], ["Sn", "1d", 0.5, 0.5, 0.464], ["Se", "1c", 0.5, 0, 0.4959], ["S", "1b", 0, 0.5, 0.0785]], "relaxed_in": "r²SCAN+rVV10", "starting_structure": "a calculated one from the Alexandria database"}, "ground_state": {"method": "r²SCAN+rVV10", "program": "dft", "energy_above_hull_meV_per_atom": 61, "magnetic_order": "none"}, "notes_on_the_results": {"notes": ["The field's first k-mesh was too coarse, so HSE06's response is from a finer one.", "Where the gap without exact exchange is narrow or closed, as it is here, HSE06's electronic permittivity can be far off.", "The structure's stability wasn't tested in HSE06. In r²SCAN+rVV10 a vibration at Γ is imaginary, at 53i cm⁻¹.", "The remaining notes are on the crystal's structure and ground state.", "In r²SCAN+rVV10, a gap as narrow as this crystal's is often half the real one, or less."]}, "run_times": {"this_property": ["HSE06 single point (4 atoms, 72 k-points): 9 s on 16 vCPUs (AMD EPYC).", "HSE06 DFPT permittivity and Born charges with their ground state, 2 runs (4 atoms): 11 min (72 k-points, 1,440-point non-uniform k-mesh for the field's response in a reduced basis, 48-point k-mesh for the exact exchange in that response) and 11 min (256 k-points, 2,560-point k-mesh for the field's response in a reduced basis, 6,776-point k-mesh for the sum of the electric susceptibility, 3×3×3 k-mesh for the exact exchange in that response) on 32 vCPUs (Intel Xeon).", "Together these used 12 vCPU-hours."]}}